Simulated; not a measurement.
{"formula": "La2ZnAl7", "space_group": "P4mm", "property": "electric field gradients and quadrupole couplings", "method": {"name": "r²SCAN", "program": "dft", "known_error": "In our tests on 74 crystals, 83 quadrupole couplings of various elements lay typically 10% from the measured ones, and within 25% four times in five, though small ones can be far off."}, "notes": ["The gradients are for atoms at rest. Vzz is the tensor's principal value of largest size. A coupling is the size of eQVzz/h, for the isotope's tabulated quadrupole moment Q (Stone, IAEA, INDC(NDS)-0833, 2021). A site's number counts its element's sites in the structure's order."], "caution": "Some of these results are doubtful; see the notes after them.", "structure": {"cell": {"a": 4.35, "c": 10.987}, "sites": [["La", "1a", 0, 0, 0], ["La", "1b", 0.5, 0.5, 0.499], ["Zn", "1a", 0, 0, 0.382], ["Al", "1a", 0, 0, 0.6077], ["Al", "1b", 0.5, 0.5, 0.1168], ["Al", "1b", 0.5, 0.5, 0.884], ["Al", "2c", 0.5, 0, 0.2554], ["Al", "2c", 0.5, 0, 0.7468]], "relaxed_in": "r²SCAN", "starting_structure": "a guess, made by putting other elements into another crystal's structure, and relaxing or resizing it with learned potentials"}, "values": {"sites": {"La1": {"Vzz_1e21_V_per_m2": 4.38, "asymmetry": 0.0, "isotope": "139La", "quadrupole_coupling_size_MHz": 21.8, "highest_NQR_line_MHz": 4.68}, "La2": {"Vzz_1e21_V_per_m2": 4.76, "asymmetry": 0.0, "isotope": "139La", "quadrupole_coupling_size_MHz": 23.7, "highest_NQR_line_MHz": 5.08}, "Zn": {"Vzz_1e21_V_per_m2": 0.46, "asymmetry": 0.0, "isotope": "67Zn", "quadrupole_coupling_size_MHz": 1.37, "highest_NQR_line_MHz": 0.41}, "Al1": {"Vzz_1e21_V_per_m2": -0.19, "asymmetry": 0.0, "Vzz_axis": "along c (towards a neighbouring Zn)", "isotope": "27Al", "quadrupole_coupling_size_MHz": 0.678, "highest_NQR_line_MHz": 0.203}, "Al2": {"Vzz_1e21_V_per_m2": 0.01}, "Al3": {"Vzz_1e21_V_per_m2": -0.01}, "Al4": {"Vzz_1e21_V_per_m2": -1.73, "asymmetry": 0.21, "Vzz_axis": "along c", "isotope": "27Al", "quadrupole_coupling_size_MHz": 6.15, "highest_NQR_line_MHz": 1.83}, "Al5": {"Vzz_1e21_V_per_m2": -1.79, "asymmetry": 0.02, "Vzz_axis": "along c", "isotope": "27Al", "quadrupole_coupling_size_MHz": 6.34, "highest_NQR_line_MHz": 1.9}}}, "ground_state": {"method": "r²SCAN", "program": "dft", "energy_above_hull_meV_per_atom": 3, "magnetic_order": "none"}, "notes_on_the_results": {"notes": ["At Al1, a coarser mesh of k-points changes the gradient by 18%.", "At Al2, a coarser mesh of k-points changes the gradient by 74%.", "At Al3, a coarser mesh of k-points changes the gradient by 194%.", "By Löwdin's projections, Al1's p orbital along the axis of Vzz holds 0.87 electrons, and the two across it 0.77 each on average; Al4's p orbital along the axis of Vzz holds 0.90 electrons, and the two across it 0.74 each on average; Al5's p orbital along the axis of Vzz holds 0.80 electrons, and the two across it 0.67 each on average. These counts move charge from anions to cations, so they compare only between sites with like neighbours, and to about 0.03 electron. In our tests an imbalance of under 0.2 electron followed the gradient poorly.", "At La1, La2 and Zn, a coarser mesh of k-points may change the gradient by up to a quarter, or by 0.04 × 10²¹ V/m² where it is small.", "At Al2 the asymmetry comes out as 0.00, with Vzz along c (towards a neighbouring Al), and 27Al's coupling and highest NQR line as 0.049 and 0.015 MHz. Only Vzz is given as a value, and it shows only that the gradient is near zero, since in a metal so small a one may be mostly the k-mesh's noise.", "At Al3 the asymmetry comes out as 0.00, with Vzz along c (towards a neighbouring Al), and 27Al's coupling and highest NQR line as 0.039 and 0.012 MHz. Only Vzz is given as a value, and it shows only that the gradient is near zero, since in a metal so small a one may be mostly the k-mesh's noise.", "The remaining notes are on the crystal's structure and ground state.", "Learned potentials relaxed some other structures of this formula and put them higher, and DFT didn't calculate them, so one may still be lower."]}, "run_times": {"this_property": ["r²SCAN single point with electric field gradients, 2 runs (10 atoms): 11 s (968 k-points) and 17 s (1,960 k-points) on 16 vCPUs (AMD EPYC).", "r²SCAN single point (10 atoms, 432 k-points): 26 s on 4 vCPUs (AMD EPYC).", "Together these used 9.2 vCPU-minutes."]}}